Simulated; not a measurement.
{"formula": "ScPdZnIn", "space_group": "F-43m", "property": "Bader charges", "method": {"name": "r²SCAN, with Bader's analysis of the density", "program": "our DFT code", "known_error": "In our tests on over 100 crystals, our DFT code's and VASP's mean charges of an element differed by 0.01 e in the median, and by about 0.3 e at most, in perchlorates, where our DFT code's match a calculation with all the electrons."}, "notes": ["A Bader charge is not an oxidation state: in a salt it's usually smaller, and in an alloy it also counts how the atoms share the space.", "Our own script averages the atoms' charges, and gives any maximum of the density on a bond between two like atoms of a non-metal or metalloid to those atoms.", "Electrons between the atoms, as in an electride, count as an atom's unless the density has a maximum there."], "structure": {"cell": {"a": 6.546}, "sites": [["Sc", "4a", 0, 0, 0], ["Pd", "4c", 0.25, 0.25, 0.25], ["Zn", "4d", 0.75, 0.75, 0.75], ["In", "4b", 0.5, 0.5, 0.5]], "relaxed_in": "r²SCAN", "starting_structure": "a calculated one from the Alexandria database"}, "values": {"mean_charges_e": {"Sc": 1.52, "Pd": -1.2, "Zn": -0.36, "In": 0.04}, "mean_basin_volumes_Å3": {"Sc": 11.2, "Pd": 22.1, "Zn": 17.1, "In": 19.7}}, "ground_state": {"method": "r²SCAN", "program": "our DFT code", "energy_above_hull_meV_per_atom": 27, "magnetic_order": "none"}, "run_times": {"this_property": ["Our DFT code, r²SCAN single point with Bader charges (4 atoms, 15×15×15 k-mesh): 15 s on 4 vCPUs (AMD EPYC)."]}}